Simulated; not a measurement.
{"material": "amorphous Ga₀.₉Dy₀.₁O₁.₅ on SiGe₃", "family": "amorphous insulators on silicon, germanium and other cubic channels", "design": {"channel": "SiGe3", "host": "Ga", "guest": "Dy", "share": 0.1, "nitrogen": 0}, "what": "one periodic stack of amorphous Ga₀.₉Dy₀.₁O₁.₅ and SiGe₃(001), with two interfaces", "formula": "Dy6Ga52Ge64O103Si24", "method": "A stack is periodic, with two abrupt interfaces on SiGe₃(001), and has no native oxide, interlayer, hydrogen or fixed charge. The insulator has just enough extra anions to take the electrons of the faces' cut bonds. The channel is an unstrained, ordered cell of eight atoms, and not a random alloy. The insulator was melted and quenched between the faces by the learned potential PET-MAD, with every mass set to 25 u, under restraints that keep the channel whole, its back bonds free of anions, the anions apart and the film unpolarised. Then r²SCAN relaxed it for up to about eight steps at one k-point, with the channel's inner planes held, and lined up the two sides by the potentials at their atoms. The insulator's edges are medians over 6 cells of the glass alone, which PET-MAD quenched and r²SCAN relaxed. They are from PBE0 with 1/ε∞ of exact exchange, in one snapshot of PET-MAD's zero-point and 300 K vibrations. The channel's edges are HSE06's at r²SCAN's lattice, with the valence edge raised as spin–orbit coupling raises r²SCAN's. The code is our DFT code, but for the channel's lattice and spin–orbit shift and the glass's ε∞, which are VASP's.", "check_against_measurements": {"summary": "This method failed its check, against internal photoemission from one group on 12 channels and photoemission from seven groups on silicon. Between channels, a change in the insulator's conduction edge over the channel's valence edge was 0.68 eV off (root mean square), where 0.5 was allowed and predicting no change gives 0.70. A change of insulator was 0.69 eV off for electrons, against 0.64, and 0.87 for holes, against 0.92. Without silica, both were about twice as far off as predicting no change. Against internal photoemission, the conduction edges of insulators other than silica lay 0.5 eV too low on silicon, on average, and 0.5 eV too high on germanium. Barriers for holes were 0.7 eV too high on average, and Al₂O₃'s and HfO₂'s on silicon 0.9 to 2.3 eV too high. Nine of the alloy channels weren't compared, SiGe among them. The channel's gap, which the barrier for electrons subtracts, is unchecked, as are the density, the permittivity and the bonds.", "properties": {}}, "known_limit": "Where our DFT code holds a lanthanide's 4f shell in the core, it uses pslibrary's PAW files with an added f projector. That projector was set by agreement with VASP, so a repeat in VASP isn't wholly independent.", "caveats": ["The potential feels no long-range field, and it sets where the ions near the interface end up, and so the interface's dipole. Melting eight pairs again in r²SCAN moved their mean barriers by up to 0.7 eV, and the standard errors leave that out.", "A stack has a gap if r²SCAN gives it over 0.3 eV at its one k-point. The others are averaged in, and the mean is unsound if they are the majority.", "The learned potential treated Dy as Y. DFT has Dy with its 4f shell in the core, so the edges leave out any 4f levels.", "By our own rule, a cell is partly crystallised if its cations' strongest Bragg peak is over half a perfect crystal's. Glassy ones have 0.15 to 0.4 of it, and some lie between.", "The hybrid's gaps of these glasses can miss those of real films by about 2 eV either way. Silica's is 9.9 eV against a measured 8.9 (Afanas'ev and Stesmans, 2000)."], "this_stack": {"electron_barrier_ev": 0.714, "hole_barrier_ev": 3.356, "r2scan_gap_at_one_k_point_ev": 1.147}, "mean_of_all_stacks": {"electron_barrier_ev": 0.419, "hole_barrier_ev": 3.65, "percent_with_a_gap": 100.0}, "partly_crystallised": false, "strongest_bragg_peak_of_the_cations": 0.226, "mean_atom_of_the_channel_faces": {"bonds_to_insulator_anions": 2.125, "bonds_to_insulator_cations": 0.0, "bonds_along_the_face": 0.0, "share_with_under_four_bonds": 0.0}, "largest_force_left_ev_angstrom": 0.137, "quench_ps": 14.7, "structure_from_learned_potential": {"lattice_angstrom": [[11.229, 0.0, 0.0], [0.0, 11.229, 0.0], [0.0, 0.0, 32.096]], "sites_fractional": [["Ge", 0.0128, 0.0068, 0.4429], ["Ge", 0.2256, 0.2421, 0.4392], ["Ge", 0.0231, 0.5255, 0.4334], ["Ge", 0.2457, 0.7382, 0.432], ["Ge", 0.5401, 0.0306, 0.4388], ["Ge", 0.7471, 0.2459, 0.4353], ["Ge", 0.4879, 0.4883, 0.4361], ["Ge", 0.7692, 0.7637, 0.437], ["Ge", 0.3762, 0.1288, 0.3983], ["Ge", 0.3758, 0.6182, 0.3896], ["Ge", 0.8764, 0.116, 0.3949], ["Ge", 0.8753, 0.6279, 0.3913], ["Si", 0.1288, 0.3787, 0.3921], ["Si", 0.1297, 0.8841, 0.3946], ["Si", 0.6296, 0.3801, 0.3933], ["Si", 0.6335, 0.8808, 0.394], ["Si", 0.2548, 0.0029, 0.352], ["Si", 0.2488, 0.4973, 0.3485], ["Si", 0.7517, 0.9993, 0.35], ["Si", 0.7509, 0.5005, 0.3502], ["Ge", 0.999, 0.2508, 0.3517], ["Ge", 0.0053, 0.7569, 0.3507], ["Ge", 0.5007, 0.2538, 0.3519], ["Ge", 0.5037, 0.755, 0.3514], ["Ge", 0.1264, 0.1236, 0.3061], ["Ge", 0.3736, 0.3764, 0.3061], ["Ge", 0.1264, 0.6236, 0.3061], ["Ge", 0.3736, 0.8764, 0.3061], ["Ge", 0.6264, 0.1236, 0.3061], ["Ge", 0.8736, 0.3764, 0.3061], ["Ge", 0.6264, 0.6236, 0.3061], ["Ge", 0.8736, 0.8764, 0.3061], ["Ge", 0.0014, 0.9986, 0.2614], ["Ge", 0.2486, 0.2514, 0.2614], ["Ge", 0.0014, 0.4986, 0.2614], ["Ge", 0.2486, 0.7514, 0.2614], ["Ge", 0.5014, 0.9986, 0.2614], ["Ge", 0.7486, 0.2514, 0.2614], ["Ge", 0.5014, 0.4986, 0.2614], ["Ge", 0.7486, 0.7514, 0.2614], ["Ge", 0.3736, 0.1236, 0.2177], ["Ge", 0.3736, 0.6236, 0.2177], ["Ge", 0.8736, 0.1236, 0.2177], ["Ge", 0.8736, 0.6236, 0.2177], ["Si", 0.1264, 0.3764, 0.2177], ["Si", 0.1264, 0.8764, 0.2177], ["Si", 0.6264, 0.3764, 0.2177], ["Si", 0.6264, 0.8764, 0.2177], ["Si", 0.2486, 0.9986, 0.1749], ["Si", 0.2486, 0.4986, 0.1749], ["Si", 0.7486, 0.9986, 0.1749], ["Si", 0.7486, 0.4986, 0.1749], ["Ge", 0.0014, 0.2514, 0.1749], ["Ge", 0.0014, 0.7514, 0.1749], ["Ge", 0.5014, 0.2514, 0.1749], ["Ge", 0.5014, 0.7514, 0.1749], ["Ge", 0.1264, 0.1236, 0.1312], ["Ge", 0.3736, 0.3764, 0.1312], ["Ge", 0.1264, 0.6236, 0.1312], ["Ge", 0.3736, 0.8764, 0.1312], ["Ge", 0.6264, 0.1236, 0.1312], ["Ge", 0.8736, 0.3764, 0.1312], ["Ge", 0.6264, 0.6236, 0.1312], ["Ge", 0.8736, 0.8764, 0.1312], ["Ge", 0.0044, 0.998, 0.0876], ["Ge", 0.2504, 0.2566, 0.0854], ["Ge", 0.0038, 0.5041, 0.0822], ["Ge", 0.2495, 0.7504, 0.0838], ["Ge", 0.5051, 0.9907, 0.0864], ["Ge", 0.743, 0.2568, 0.0867], ["Ge", 0.501, 0.4934, 0.083], ["Ge", 0.7499, 0.748, 0.086], ["Ge", 0.3831, 0.1253, 0.0468], ["Ge", 0.3767, 0.6214, 0.0384], ["Ge", 0.87, 0.1226, 0.0489], ["Ge", 0.8631, 0.6248, 0.0369], ["Si", 0.139, 0.3843, 0.0378], ["Si", 0.1286, 0.8846, 0.0415], ["Si", 0.626, 0.3691, 0.0362], ["Si", 0.629, 0.8654, 0.0408], ["Si", 0.2539, 0.0184, 0.0041], ["Si", 0.2687, 0.5004, 0.9896], ["Si", 0.7497, 0.003, 0.0052], ["Si", 0.7586, 0.4771, 0.9909], ["Ge", 0.9764, 0.2685, 0.0074], ["Ge", 0.9595, 0.8002, 0.0014], ["Ge", 0.5354, 0.1975, 0.996], ["Ge", 0.538, 0.7067, 0.9931], ["O", 0.8541, 0.9227, 0.9802], ["Ga", 0.0244, 0.3806, 0.6958], ["O", 0.7633, 0.6751, 0.8877], ["O", 0.3654, 0.1183, 0.7236], ["O", 0.906, 0.6046, 0.6345], ["Ga", 0.6134, 0.3556, 0.5637], ["O", 0.8217, 0.3391, 0.6209], ["Ga", 0.8432, 0.1865, 0.5884], ["Ga", 0.3735, 0.6482, 0.5135], ["Ga", 0.3758, 0.1852, 0.5707], ["O", 0.9217, 0.5932, 0.7389], ["O", 0.0233, 0.0177, 0.906], ["Ga", 0.0339, 0.206, 0.7704], ["O", 0.9387, 0.8579, 0.7745], ["O", 0.9154, 0.5252, 0.8223], ["O", 0.7395, 0.9833, 0.8283], ["Ga", 0.234, 0.6062, 0.8293], ["O", 0.5968, 0.4844, 0.8683], ["Ga", 0.1956, 0.2851, 0.6292], ["Dy", 0.7502, 0.9347, 0.6691], ["Ga", 0.01, 0.9646, 0.6295], ["Dy", 0.3839, 0.9153, 0.5337], ["O", 0.6826, 0.4504, 0.775], ["Ga", 0.2633, 0.7783, 0.6029], ["O", 0.3772, 0.4337, 0.9659], ["O", 0.1843, 0.4604, 0.8483], ["O", 0.7043, 0.7012, 0.5741], ["O", 0.1868, 0.564, 0.9525], ["Ga", 0.8704, 0.404, 0.519], ["O", 0.0353, 0.5884, 0.8971], ["Ga", 0.3935, 0.7919, 0.8445], ["Dy", 0.099, 0.1572, 0.5344], ["O", 0.958, 0.796, 0.8643], ["O", 0.0102, 0.9953, 0.499], ["Ga", 0.938, 0.451, 0.6102], ["O", 0.5067, 0.5632, 0.4845], ["O", 0.879, 0.8643, 0.4561], ["O", 0.2396, 0.1026, 0.8981], ["O", 0.8327, 0.3259, 0.4689], ["O", 0.6014, 0.7575, 0.6522], ["O", 0.7926, 0.7699, 0.705], ["Ga", 0.1092, 0.1595, 0.9311], ["Ga", 0.3138, 0.2781, 0.8156], ["O", 0.1521, 0.9334, 0.8295], ["Ga", 0.3859, 0.7449, 0.7515], ["O", 0.3009, 0.3796, 0.66], ["Ga", 0.9148, 0.8948, 0.9156], ["Ga", 0.3396, 0.3815, 0.5093], ["Ga", 0.7086, 0.0639, 0.8782], ["O", 0.951, 0.5167, 0.5595], ["O", 0.5202, 0.9799, 0.4899], ["O", 0.4785, 0.7451, 0.9437], ["Ga", 0.6411, 0.0773, 0.5244], ["O", 0.7247, 0.6963, 0.4826], ["O", 0.5583, 0.0048, 0.6631], ["O", 0.2458, 0.6665, 0.6448], ["O", 0.9827, 0.4962, 0.4849], ["O", 0.1583, 0.8797, 0.6328], ["O", 0.2405, 0.7491, 0.5479], ["O", 0.0587, 0.3757, 0.6391], ["Ga", 0.5549, 0.7505, 0.5987], ["Ga", 0.2109, 0.7946, 0.6826], ["Ga", 0.5793, 0.1075, 0.618], ["O", 0.2593, 0.708, 0.873], ["O", 0.9877, 0.7712, 0.9471], ["O", 0.3886, 0.2857, 0.8705], ["Ga", 0.3934, 0.0949, 0.873], ["Ga", 0.212, 0.1387, 0.7049], ["O", 0.9243, 0.0886, 0.7669], ["Ga", 0.4292, 0.0001, 0.6938], ["O", 0.471, 0.2106, 0.946], ["O", 0.6974, 0.2163, 0.5529], ["O", 0.5543, 0.1118, 0.8709], ["Ga", 0.2631, 0.9958, 0.7888], ["O", 0.517, 0.0602, 0.5656], ["O", 0.6593, 0.0939, 0.9803], ["O", 0.7586, 0.9733, 0.5346], ["O", 0.2185, 0.2819, 0.4928], ["O", 0.5525, 0.7614, 0.8511], ["Ga", 0.8463, 0.6265, 0.688], ["O", 0.5395, 0.6911, 0.7432], ["Ga", 0.8466, 0.4592, 0.7641], ["Ga", 0.0406, 0.8192, 0.8158], ["O", 0.6435, 0.5918, 0.9694], ["Ga", 0.9068, 0.6337, 0.8638], ["O", 0.1143, 0.1319, 0.4511], ["O", 0.591, 0.314, 0.6959], ["O", 0.8623, 0.384, 0.7062], ["O", 0.3757, 0.9247, 0.8813], ["O", 0.3883, 0.3761, 0.4526], ["O", 0.2659, 0.6598, 0.7265], ["O", 0.4501, 0.528, 0.6795], ["Ga", 0.6677, 0.5604, 0.9114], ["O", 0.1251, 0.5066, 0.7084], ["O", 0.9378, 0.2761, 0.5483], ["O", 0.7544, 0.9193, 0.9026], ["O", 0.7718, 0.4426, 0.9376], ["O", 0.5016, 0.689, 0.5467], ["O", 0.3526, 0.8609, 0.7039], ["O", 0.1577, 0.1052, 0.9825], ["Ga", 0.7819, 0.8153, 0.7594], ["Ga", 0.5884, 0.3202, 0.7535], ["Ga", 0.3687, 0.8591, 0.9353], ["O", 0.9632, 0.2272, 0.9518], ["Ga", 0.5701, 0.6366, 0.6892], ["O", 0.3647, 0.9601, 0.9787], ["O", 0.7048, 0.542, 0.6848], ["O", 0.9474, 0.7635, 0.5433], ["Ga", 0.1199, 0.4475, 0.9056], ["O", 0.2814, 0.0679, 0.5435], ["O", 0.7065, 0.4639, 0.533], ["Ga", 0.0864, 0.6438, 0.74], ["O", 0.4595, 0.3135, 0.5413], ["O", 0.0763, 0.7959, 0.7142], ["Ga", 0.8611, 0.3098, 0.9151], ["O", 0.4146, 0.8461, 0.5987], ["O", 0.1942, 0.1333, 0.6498], ["O", 0.2706, 0.525, 0.5216], ["O", 0.6445, 0.1418, 0.4623], ["O", 0.7412, 0.7297, 0.805], ["Dy", 0.5889, 0.2956, 0.8471], ["O", 0.9858, 0.0844, 0.5907], ["O", 0.1892, 0.3158, 0.9304], ["O", 0.3638, 0.8659, 0.7912], ["O", 0.1488, 0.2677, 0.808], ["O", 0.7592, 0.2216, 0.8835], ["O", 0.4567, 0.3441, 0.7915], ["Ga", 0.1713, 0.9565, 0.8866], ["O", 0.3819, 0.6405, 0.8065], ["O", 0.9401, 0.3355, 0.7851], ["O", 0.1267, 0.6447, 0.4537], ["O", 0.8709, 0.3861, 0.0028], ["Ga", 0.1351, 0.7016, 0.9209], ["O", 0.7205, 0.9612, 0.7406], ["Ga", 0.2809, 0.538, 0.6822], ["O", 0.4514, 0.2122, 0.6236], ["Ga", 0.8843, 0.8944, 0.5151], ["Dy", 0.5826, 0.6021, 0.8072], ["O", 0.9482, 0.0024, 0.6823], ["O", 0.3374, 0.7754, 0.4758], ["O", 0.3441, 0.1124, 0.8165], ["Ga", 0.761, 0.0738, 0.7795], ["O", 0.1146, 0.678, 0.7972], ["O", 0.9916, 0.3531, 0.8832], ["Ga", 0.3558, 0.3121, 0.9279], ["Ga", 0.6467, 0.6195, 0.524], ["Dy", 0.0844, 0.6242, 0.526], ["O", 0.6651, 0.2063, 0.7863], ["O", 0.5947, 0.4058, 0.6186], ["Ga", 0.0299, 0.3977, 0.8283], ["Ga", 0.4683, 0.3652, 0.6547], ["O", 0.2316, 0.2766, 0.5745], ["O", 0.7408, 0.1024, 0.6256], ["O", 0.2009, 0.8491, 0.9313], ["Ga", 0.7228, 0.385, 0.6654], ["O", 0.1008, 0.253, 0.7205], ["Ga", 0.7073, 0.8213, 0.8539], ["Ga", 0.0027, 0.9538, 0.7326], ["O", 0.1513, 0.0308, 0.7474], ["O", 0.8784, 0.858, 0.6223], ["Ga", 0.8602, 0.7225, 0.5919]]}, "structure_after_r2scan": {"lattice_angstrom": [[11.229, 0.0, 0.0], [0.0, 11.229, 0.0], [0.0, 0.0, 32.096]], "sites_fractional": [["Ge", 0.0082, 0.0046, 0.4424], ["Ge", 0.2207, 0.2383, 0.4388], ["Ge", 0.0204, 0.5239, 0.4333], ["Ge", 0.2416, 0.7358, 0.4325], ["Ge", 0.5343, 0.0272, 0.4382], ["Ge", 0.7396, 0.244, 0.4347], ["Ge", 0.485, 0.4861, 0.4353], ["Ge", 0.7614, 0.7598, 0.4375], ["Ge", 0.3722, 0.1269, 0.3985], ["Ge", 0.3725, 0.6174, 0.3899], ["Ge", 0.8727, 0.1156, 0.3955], ["Ge", 0.8709, 0.6252, 0.3921], ["Si", 0.1273, 0.3778, 0.3927], ["Si", 0.128, 0.8825, 0.3954], ["Si", 0.6267, 0.379, 0.3929], ["Si", 0.6305, 0.8794, 0.3942], ["Si", 0.2527, 0.0008, 0.3517], ["Si", 0.2473, 0.4958, 0.3482], ["Si", 0.7506, 0.9979, 0.3498], ["Si", 0.7492, 0.4985, 0.3496], ["Ge", 0.9975, 0.2495, 0.3516], ["Ge", 0.0033, 0.7547, 0.351], ["Ge", 0.4981, 0.2522, 0.3516], ["Ge", 0.5019, 0.7538, 0.3509], ["Ge", 0.1264, 0.1236, 0.3061], ["Ge", 0.3736, 0.3764, 0.3061], ["Ge", 0.1264, 0.6236, 0.3061], ["Ge", 0.3736, 0.8764, 0.3061], ["Ge", 0.6264, 0.1236, 0.3061], ["Ge", 0.8736, 0.3764, 0.3061], ["Ge", 0.6264, 0.6236, 0.3061], ["Ge", 0.8736, 0.8764, 0.3061], ["Ge", 0.0014, 0.9986, 0.2614], ["Ge", 0.2486, 0.2514, 0.2614], ["Ge", 0.0014, 0.4986, 0.2614], ["Ge", 0.2486, 0.7514, 0.2614], ["Ge", 0.5014, 0.9986, 0.2614], ["Ge", 0.7486, 0.2514, 0.2614], ["Ge", 0.5014, 0.4986, 0.2614], ["Ge", 0.7486, 0.7514, 0.2614], ["Ge", 0.3736, 0.1236, 0.2177], ["Ge", 0.3736, 0.6236, 0.2177], ["Ge", 0.8736, 0.1236, 0.2177], ["Ge", 0.8736, 0.6236, 0.2177], ["Si", 0.1264, 0.3764, 0.2177], ["Si", 0.1264, 0.8764, 0.2177], ["Si", 0.6264, 0.3764, 0.2177], ["Si", 0.6264, 0.8764, 0.2177], ["Si", 0.2486, 0.9986, 0.1749], ["Si", 0.2486, 0.4986, 0.1749], ["Si", 0.7486, 0.9986, 0.1749], ["Si", 0.7486, 0.4986, 0.1749], ["Ge", 0.0014, 0.2514, 0.1749], ["Ge", 0.0014, 0.7514, 0.1749], ["Ge", 0.5014, 0.2514, 0.1749], ["Ge", 0.5014, 0.7514, 0.1749], ["Ge", 0.1264, 0.1236, 0.1312], ["Ge", 0.3736, 0.3764, 0.1312], ["Ge", 0.1264, 0.6236, 0.1312], ["Ge", 0.3736, 0.8764, 0.1312], ["Ge", 0.6264, 0.1236, 0.1312], ["Ge", 0.8736, 0.3764, 0.1312], ["Ge", 0.6264, 0.6236, 0.1312], ["Ge", 0.8736, 0.8764, 0.1312], ["Ge", 0.0037, 0.9984, 0.0882], ["Ge", 0.2504, 0.2568, 0.0859], ["Ge", 0.0022, 0.5049, 0.0824], ["Ge", 0.2488, 0.7504, 0.0843], ["Ge", 0.5032, 0.9912, 0.0868], ["Ge", 0.743, 0.2566, 0.0872], ["Ge", 0.4999, 0.4929, 0.0833], ["Ge", 0.7486, 0.7482, 0.0864], ["Ge", 0.3798, 0.1238, 0.0469], ["Ge", 0.3733, 0.6198, 0.0386], ["Ge", 0.8689, 0.1221, 0.0491], ["Ge", 0.8604, 0.6251, 0.037], ["Si", 0.1363, 0.3825, 0.0381], ["Si", 0.1263, 0.8835, 0.0418], ["Si", 0.6244, 0.3682, 0.0368], ["Si", 0.6258, 0.8651, 0.0414], ["Si", 0.2493, 0.0172, 0.0044], ["Si", 0.2632, 0.4984, 0.9906], ["Si", 0.7457, 0.0034, 0.0065], ["Si", 0.755, 0.4766, 0.9922], ["Ge", 0.9729, 0.2693, 0.008], ["Ge", 0.9563, 0.8001, 0.0024], ["Ge", 0.5315, 0.1993, 0.997], ["Ge", 0.533, 0.7075, 0.9942], ["O", 0.8502, 0.9228, 0.981], ["Ga", 0.0142, 0.374, 0.6958], ["O", 0.7521, 0.6721, 0.8886], ["O", 0.3575, 0.1142, 0.7208], ["O", 0.8942, 0.6024, 0.6341], ["Ga", 0.6059, 0.3514, 0.5639], ["O", 0.8118, 0.3358, 0.6206], ["Ga", 0.8351, 0.1812, 0.5872], ["Ga", 0.368, 0.6427, 0.5137], ["Ga", 0.3661, 0.1809, 0.5705], ["O", 0.9102, 0.588, 0.7386], ["O", 0.0163, 0.0139, 0.9073], ["Ga", 0.027, 0.2047, 0.7717], ["O", 0.9293, 0.8542, 0.7752], ["O", 0.9038, 0.5244, 0.8239], ["O", 0.73, 0.9808, 0.8293], ["Ga", 0.2244, 0.6027, 0.8294], ["O", 0.5878, 0.4809, 0.8693], ["Ga", 0.181, 0.2768, 0.6291], ["Dy", 0.7464, 0.9358, 0.6699], ["Ga", 0.0072, 0.9672, 0.6305], ["Dy", 0.3751, 0.9117, 0.5334], ["O", 0.673, 0.4453, 0.7757], ["Ga", 0.2563, 0.7732, 0.6034], ["O", 0.3699, 0.431, 0.9661], ["O", 0.1707, 0.4599, 0.8494], ["O", 0.6966, 0.704, 0.5746], ["O", 0.1799, 0.5624, 0.9542], ["Ga", 0.8656, 0.4013, 0.5186], ["O", 0.0236, 0.585, 0.9001], ["Ga", 0.3843, 0.7858, 0.8451], ["Dy", 0.0914, 0.1541, 0.5323], ["O", 0.9478, 0.7927, 0.8654], ["O", 0.0048, 0.991, 0.4988], ["Ga", 0.9271, 0.4486, 0.6101], ["O", 0.5033, 0.5618, 0.484], ["O", 0.8734, 0.8598, 0.4557], ["O", 0.2324, 0.0969, 0.8989], ["O", 0.8181, 0.3278, 0.4695], ["O", 0.585, 0.7461, 0.6532], ["O", 0.7817, 0.7669, 0.7051], ["Ga", 0.1021, 0.1562, 0.9317], ["Ga", 0.3063, 0.2715, 0.8159], ["O", 0.1424, 0.9274, 0.8306], ["Ga", 0.3767, 0.7391, 0.7516], ["O", 0.2882, 0.3699, 0.6603], ["Ga", 0.906, 0.8929, 0.9171], ["Ga", 0.3371, 0.3791, 0.508], ["Ga", 0.6998, 0.0611, 0.8792], ["O", 0.9484, 0.5105, 0.5594], ["O", 0.5131, 0.9754, 0.4896], ["O", 0.4732, 0.7437, 0.9446], ["Ga", 0.633, 0.0725, 0.5234], ["O", 0.7189, 0.7017, 0.4855], ["O", 0.5526, 0.9978, 0.6625], ["O", 0.2385, 0.6605, 0.6455], ["O", 0.9793, 0.4913, 0.4847], ["O", 0.1518, 0.8744, 0.6338], ["O", 0.2331, 0.7437, 0.5486], ["O", 0.0472, 0.3716, 0.6393], ["Ga", 0.5453, 0.7426, 0.5993], ["Ga", 0.2022, 0.7883, 0.6831], ["Ga", 0.5718, 0.1008, 0.6171], ["O", 0.247, 0.7043, 0.8733], ["O", 0.9812, 0.7698, 0.948], ["O", 0.3802, 0.281, 0.8708], ["Ga", 0.385, 0.0892, 0.8731], ["Ga", 0.2024, 0.1335, 0.705], ["O", 0.9185, 0.0861, 0.769], ["Ga", 0.4209, 0.9938, 0.6919], ["O", 0.4657, 0.2106, 0.9471], ["O", 0.6871, 0.2108, 0.5533], ["O", 0.5455, 0.1085, 0.8721], ["Ga", 0.2527, 0.9881, 0.7899], ["O", 0.509, 0.0545, 0.5651], ["O", 0.6558, 0.0951, 0.9817], ["O", 0.7554, 0.974, 0.5342], ["O", 0.2185, 0.2754, 0.4931], ["O", 0.5434, 0.7575, 0.852], ["Ga", 0.8344, 0.6241, 0.6875], ["O", 0.5292, 0.6823, 0.7439], ["Ga", 0.8352, 0.4524, 0.7623], ["Ga", 0.0299, 0.8137, 0.8166], ["O", 0.6378, 0.5919, 0.971], ["Ga", 0.8972, 0.6303, 0.866], ["O", 0.1047, 0.1338, 0.4525], ["O", 0.5814, 0.3069, 0.6966], ["O", 0.8521, 0.3742, 0.7066], ["O", 0.3676, 0.9194, 0.8814], ["O", 0.3882, 0.3717, 0.4524], ["O", 0.2566, 0.6532, 0.7272], ["O", 0.4383, 0.5162, 0.6811], ["Ga", 0.6568, 0.5576, 0.9128], ["O", 0.1141, 0.5006, 0.709], ["O", 0.9288, 0.2703, 0.5472], ["O", 0.746, 0.9169, 0.9036], ["O", 0.7617, 0.4396, 0.9391], ["O", 0.4922, 0.667, 0.5505], ["O", 0.344, 0.856, 0.7044], ["O", 0.1542, 0.1062, 0.9832], ["Ga", 0.7728, 0.8119, 0.7595], ["Ga", 0.5799, 0.3143, 0.754], ["Ga", 0.3629, 0.857, 0.9358], ["O", 0.9561, 0.2245, 0.9525], ["Ga", 0.558, 0.6259, 0.6899], ["O", 0.3592, 0.9596, 0.9785], ["O", 0.6956, 0.5346, 0.6859], ["O", 0.941, 0.7607, 0.5438], ["Ga", 0.1093, 0.4438, 0.9064], ["O", 0.2718, 0.0622, 0.5441], ["O", 0.7012, 0.4619, 0.5353], ["Ga", 0.0755, 0.6385, 0.7402], ["O", 0.451, 0.3103, 0.5425], ["O", 0.0681, 0.791, 0.7151], ["Ga", 0.8523, 0.3072, 0.9164], ["O", 0.4075, 0.8414, 0.5982], ["O", 0.1735, 0.1252, 0.6505], ["O", 0.2642, 0.5202, 0.5207], ["O", 0.6368, 0.1392, 0.4619], ["O", 0.7297, 0.7285, 0.8052], ["Dy", 0.58, 0.2925, 0.848], ["O", 0.9793, 0.0833, 0.5909], ["O", 0.1817, 0.3125, 0.9299], ["O", 0.3533, 0.8587, 0.7918], ["O", 0.1421, 0.2655, 0.8089], ["O", 0.7491, 0.2187, 0.8853], ["O", 0.4489, 0.3358, 0.7922], ["Ga", 0.163, 0.9513, 0.8876], ["O", 0.374, 0.6341, 0.808], ["O", 0.9333, 0.3352, 0.7854], ["O", 0.1204, 0.6446, 0.4545], ["O", 0.8742, 0.3923, 0.0022], ["Ga", 0.1276, 0.6977, 0.9222], ["O", 0.7157, 0.9601, 0.7411], ["Ga", 0.2699, 0.5298, 0.6826], ["O", 0.4406, 0.2021, 0.6244], ["Ga", 0.8776, 0.8895, 0.5142], ["Dy", 0.5752, 0.5984, 0.8081], ["O", 0.9423, 0.0006, 0.6836], ["O", 0.3326, 0.7719, 0.4771], ["O", 0.3347, 0.1055, 0.8167], ["Ga", 0.7546, 0.0711, 0.7807], ["O", 0.1045, 0.6737, 0.7974], ["O", 0.9804, 0.3511, 0.8837], ["Ga", 0.3489, 0.3091, 0.9283], ["Ga", 0.6396, 0.6152, 0.5245], ["Dy", 0.0789, 0.6203, 0.5258], ["O", 0.6583, 0.203, 0.7876], ["O", 0.5833, 0.3971, 0.6195], ["Ga", 0.0179, 0.3991, 0.8291], ["Ga", 0.4561, 0.3544, 0.6551], ["O", 0.2208, 0.2691, 0.5752], ["O", 0.7334, 0.0996, 0.6257], ["O", 0.1954, 0.8448, 0.9324], ["Ga", 0.7113, 0.3788, 0.6647], ["O", 0.0941, 0.2496, 0.7217], ["Ga", 0.6979, 0.8182, 0.8547], ["Ga", 0.9955, 0.9497, 0.7337], ["O", 0.1448, 0.0246, 0.7479], ["O", 0.875, 0.8577, 0.6238], ["Ga", 0.8524, 0.7255, 0.5921]]}, "definitions": "The barrier for holes is the channel's valence edge less the insulator's, and that for electrons is the insulator's conduction edge less the channel's. By our own rule, the glass's valence edge passes over one filled level for every 20 anions, which in oxides usually puts it 0.2 to 0.7 eV under the highest, and with nitrogen can put it further. Its conduction edge passes over up to as many empty levels that are spread over fewer than ten atoms.", "run_times": ["r²SCAN and HSE06 on the channel's crystal in our DFT code (8 atoms): 227 s on 16 vCPUs (AMD EPYC).", "melt, quench and vibrations of the glass with PET-MAD, 6 runs (120 atoms): 1,575 to 2,671 s each on 4 vCPUs (AMD EPYC, Intel Xeon).", "r²SCAN relaxation of the glass in our DFT code, 6 runs (120 atoms): 193 to 624 s each on 16 vCPUs (AMD EPYC, Intel Xeon).", "levels of the glass in our DFT code, once with HSE06 and twice with dielectric-dependent PBE0, 6 runs (120 atoms): 369 to 720 s each on 16 vCPUs (AMD EPYC).", "melt and quench of the insulator on the channel with PET-MAD, 10 runs (249 atoms): 960 to 1,653 s each on 16 vCPUs (AMD EPYC, Intel Xeon).", "r²SCAN relaxation of the stack in our DFT code, 10 runs (249 atoms): 240 to 558 s each on 16 vCPUs (AMD EPYC, Intel Xeon)."]}